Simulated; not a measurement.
{"formula": "Li2SrPbCl6", "space_group": "R3", "property": "effective masses", "method": {"name": "r²SCAN+rVV10 without spin–orbit coupling or phonons, as the bare bands' conductivity masses, averaged over each edge's carriers at 300 K", "program": "The DFT code and BoltzTraP2 26.3.1"}, "notes": ["A carrier's mass is the harmonic mean over directions.", "The distance to the next band is the least at one k-point, among the states within 0.1 eV of the edge.", "Spin–orbit coupling on its heavy atoms can change the masses markedly.", "Coordinates of k are in the reciprocal axes of the conventional cell.", "The remaining notes are on the crystal's structure and ground state.", "Without spin–orbit coupling, the gap in r²SCAN+rVV10 of a halide of Tl or Pb is typically about 10% too narrow.", "With spin–orbit coupling a gap in r²SCAN+rVV10 is usually too narrow, so it needn't be nearer the real one than the gap without."], "caution": "Some of these results are doubtful; see the notes after them.", "values": {"electron_mass_mₑ": 0.83, "electron_masses_by_direction_mₑ": {"in the ab plane": 1.1, "along c": 0.53}, "electron_density_of_states_mass_mₑ": 0.86, "effective_density_of_conduction_states_at_300_K_per_cm3": 2e+19, "conduction_bottom_at": "zone-boundary point k = (0, 0, 1.5)", "distance_to_the_next_conduction_band_eV": 1.27, "hole_mass_mₑ": 4.4, "hole_masses_by_direction_mₑ": {"in the ab plane": 3.0, "along c": 35}, "hole_density_of_states_mass_mₑ": 14, "effective_density_of_valence_states_at_300_K_per_cm3": 1.2e+21, "valence_top_at": "near k = (0.23, −0.18, 0.08)", "distance_to_the_next_valence_band_eV": 0.52}, "structure": {"cell": {"a": 6.879, "c": 17.308}, "sites": [["Li", "3a", 0, 0, 0], ["Li", "3a", 0, 0, 0.4965], ["Sr", "3a", 0, 0, 0.2136], ["Pb", "3a", 0, 0, 0.7105], ["Cl", "9b", 0.0059, 0.5966, 0.7574], ["Cl", "9b", 0.0086, 0.4081, 0.2587]], "relaxed_in": "r²SCAN+rVV10", "starting_structure": "a calculated one from the Alexandria database"}, "ground_state": {"method": "r²SCAN+rVV10", "program": "dft", "energy_above_hull_meV_per_atom": 47, "magnetic_order": "none"}, "notes_on_the_results": {"notes": ["HSE06 puts the valence top at zone-boundary point k = (0, 0, 1.5), so the holes' masses may differ from these."], "on_the_method": {"known_error": "We have no test on bands as narrow as its holes', whose masses depend strongly on the functional, and whose real carriers often hop as small polarons."}}, "run_times": {"this_property": ["r²SCAN+rVV10 single point with band energies, 2 runs (10 atoms, 50 k-points): 10 s (bands at 1 k-point) and 20 s (bands at 40 k-points) on 4 vCPUs (Intel Xeon).", "r²SCAN+rVV10 single point with band energies, 4 runs (10 atoms, 50 k-points): from 12 s (bands at 266 k-points) to 37 s (bands at 320 k-points) on 16 vCPUs (Intel Xeon), summing to 82 s.", "BoltzTraP2, band interpolation and Boltzmann transport (10 atoms, 2 bands, 547 irreducible k-points): 6 s on 4 vCPUs (AMD EPYC).", "Together these used 24 vCPU-minutes."]}}